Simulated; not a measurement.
{"formula": "C28H28N2O8", "space_group": "P-1", "property": "orbital make-up of the electronic states", "method": {"name": "r²SCAN+rVV10, with Löwdin's projections of the states", "program": "our DFT code", "known_error": "In our tests on 61 crystals, our DFT code and VASP agreed within 0.05 eV on a centre and 1 point on a share nine times in ten, but another choice of orbitals often changes a share by 10 to 60% of itself, and typically moves a centre by 0.1 eV, or by 0.3 for an early metal's d and 0.7 for a metal's p."}, "notes": ["Our DFT code projects the states on free atoms' orbitals, made orthogonal by Löwdin's method, and our own script averages over energy, so counts and shares are approximate.", "A shell's centre is the mean energy of the middle 80% of its filled states, over all its element's atoms, and its marks are the means around their 10% and 90% points. Its count includes its share of the bonds, so a formally empty shell has one too.", "What a shell has below the lowest energy that is counted, as in the 2s bands of N, O and F, is left out, so its count can be short.", "Energies are from the valence-band top, and states are counted down to −12 eV. A shell may have gaps between its marks, so its centre is a mean and needn't be a level. Weight in a distant band can pull a mark far out, and the centre too.", "The shares of the highest filled and the lowest empty state are means over any states that are degenerate with them. Those within 0.3 eV can differ, since a flatter band nearby can outweigh that state.", "The rest of the states lies in shells that aren't named, such as most elements' outer s, or in no orbital, as between the atoms.", "The remaining notes are on the crystal's structure and ground state.", "In a crystal of molecules, the gap in r²SCAN+rVV10 was typically 35 to 45% narrower than by G₀W₀ in our tests."], "structure": {"cell": {"a": 6.629, "b": 9.953, "c": 10.806, "alpha": 114.23, "beta": 91.34, "gamma": 106.94}, "sites": [["C", "2i", 0.0588, 0.2785, 0.2618], ["C", "2i", 0.1225, 0.8269, 0.9646], ["C", "2i", 0.1642, 0.425, 0.3904], ["C", "2i", 0.2008, 0.7691, 0.0586], ["C", "2i", 0.2196, 0.5703, 0.3888], ["C", "2i", 0.2662, 0.1704, 0.7998], ["C", "2i", 0.2893, 0.9048, 0.4419], ["C", "2i", 0.3246, 0.5319, 0.6128], ["C", "2i", 0.3437, 0.7023, 0.5049], ["C", "2i", 0.3589, 0.342, 0.8392], ["C", "2i", 0.3657, 0.0486, 0.4387], ["C", "2i", 0.3854, 0.5129, 0.7373], ["C", "2i", 0.3966, 0.6812, 0.6196], ["C", "2i", 0.4227, 0.8554, 0.5033], ["H", "2i", 0.0025, 0.8818, 1.0033], ["H", "2i", 0.0687, 0.6852, 0.0747], ["H", "2i", 0.0932, 0.1278, 0.7703], ["H", "2i", 0.1231, 0.8326, 0.4016], ["H", "2i", 0.1748, 0.579, 0.2961], ["H", "2i", 0.253, 0.9104, 0.9467], ["H", "2i", 0.2756, 0.8671, 0.1585], ["H", "2i", 0.2601, 0.0901, 0.3962], ["H", "2i", 0.3023, 0.1494, 0.8879], ["H", "2i", 0.3028, 0.4123, 0.9298], ["H", "2i", 0.3184, 0.7137, 0.0154], ["H", "2i", 0.3334, 0.1028, 0.7143], ["H", "2i", 0.4941, 0.7779, 0.7131], ["H", "2i", 0.4667, 0.6158, 0.1395], ["O", "2i", 0.0272, 0.6925, 0.8337], ["O", "2i", 0.0557, 0.1501, 0.2455], ["O", "2i", 0.2935, 0.369, 0.7246], ["O", "2i", 0.4908, 0.3814, 0.162], ["N", "2i", 0.2135, 0.4047, 0.5003]], "relaxed_in": "r²SCAN+rVV10", "starting_structure": "a measured one from the Crystallography Open Database"}, "values": {"filled_shells": {"C 2p": {"electrons_per_atom": 2.7, "centre_eV": -4.83, "lower_mark_eV": -9.4, "upper_mark_eV": -1.4}, "H 1s": {"electrons_per_atom": 0.7, "centre_eV": -5.07, "lower_mark_eV": -10.0, "upper_mark_eV": -2.3}, "O 2p": {"electrons_per_atom": 4.5, "centre_eV": -3.73, "lower_mark_eV": -7.9, "upper_mark_eV": -0.9}, "N 2p": {"electrons_per_atom": 3.5, "centre_eV": -3.34, "lower_mark_eV": -8.8, "upper_mark_eV": -0.5}}, "shares_within_0.3_eV_of_the_valence_band_top_percent": {"C 2p": 86, "N 2p": 11, "O 2p": 2, "the rest": 1}, "shares_within_0.3_eV_of_the_conduction_band_bottom_percent": {"C 2p": 69, "O 2p": 14, "N 2p": 13, "H 1s": 1, "the rest": 3}, "shares_of_the_highest_filled_state_percent": {"C 2p": 85, "N 2p": 13, "O 2p": 2, "the rest": 1}, "shares_of_the_lowest_empty_state_percent": {"C 2p": 65, "N 2p": 19, "O 2p": 13, "H 1s": 1, "the rest": 3}}, "ground_state": {"method": "r²SCAN+rVV10", "program": "our DFT code", "energy_above_hull_meV_per_atom": 196, "magnetic_order": "none"}, "run_times": {"this_property": ["Our DFT code, r²SCAN+rVV10 single point with density of states (66 atoms, 36 k-points, 378-point k-mesh for the density of states): 3.7 min on 16 vCPUs (Intel Xeon)."]}}